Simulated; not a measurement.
{"formula": "PdPtCu2", "space_group": "P4/mmm", "property": "plasma frequency and Fermi velocity", "method": {"name": "r²SCAN", "program": "The DFT code and BoltzTraP2 26.3.1", "known_error": "In our tests on 28 metals, its plasma frequencies missed the measured ones by 13% in the median and were mostly too high, most of all in the magnets Fe and FeSn, at 1.7 and 2.6 times the measured."}, "notes": ["BoltzTraP2 interpolated the bands from 2176 irreducible k-points. The sums over the Fermi surface are at 300 K, without spin–orbit coupling. The plasma frequency is Drude's, unscreened. All electrons are taken to have one mean free path λ, which isn't calculated. Correlations that make electrons heavier are left out."], "caution": "The crystal's structure or ground state is in some doubt; see the notes after the results.", "structure": {"cell": {"a": 2.947, "c": 6.129}, "sites": [["Pd", "1a", 0, 0, 0], ["Pt", "1b", 0, 0, 0.5], ["Cu", "2h", 0.5, 0.5, 0.249]], "relaxed_in": "r²SCAN", "starting_structure": "a calculated one from the Alexandria database"}, "values": {"plasma_frequency_eV": 5.84, "rms_fermi_velocity_1e5_m_per_s": 4.57, "resistivity_times_mean_free_path_1e-16_ohm_m2": 8.79, "lowest_plasma_frequency_eV": 5.49, "highest_plasma_frequency_eV": 6.0, "resistivity_times_mean_free_path_along_best_axis_1e-16_ohm_m2": 8.1, "resistivity_times_mean_free_path_along_worst_axis_1e-16_ohm_m2": 10.6}, "ground_state": {"method": "r²SCAN", "program": "dft", "energy_above_hull_meV_per_atom": 24, "magnetic_order": "none"}, "notes_on_the_results": {"notes": ["The plasma frequency is 6.00 eV in the ab plane and 5.49 along c, with a root mean square of 5.84. On their own k-mesh, these sums have 0.83 states per eV and atom at the Fermi level.", "The resistivity times λ is 8.10 × 10⁻¹⁶ Ω m² in the ab plane and 10.6 along c, with a harmonic mean of 8.79.", "The remaining notes are on the crystal's structure and ground state.", "Another structure of this formula, one from Alexandria in space group Cmmm, lies 14 meV per atom below the crystal."]}, "run_times": {"this_property": ["r²SCAN single point with band energies, 6 runs (4 atoms, 784 k-points): from 11 s (bands at 135 k-points) to 18 s (bands at 320 k-points) on 4 vCPUs (Intel Xeon), summing to 94 s.", "r²SCAN single point with band energies, 2 runs (4 atoms, 784 k-points, bands at 1,088 k-points): 5 to 6 s each on 16 vCPUs.", "BoltzTraP2, band interpolation and Boltzmann transport, 4 runs (4 atoms, 7 bands): from 17 s (135 irreducible k-points) to 46 s (2,176 irreducible k-points) on 4 vCPUs (Intel Xeon), summing to 1.7 min.", "Together these used 16 vCPU-minutes."]}}